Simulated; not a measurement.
{"formula": "Li3Co(BO3)2", "space_group": "P-1", "property": "band gap", "method": {"name": "HSE06, without phonons or spin–orbit coupling", "program": "dft", "known_error": "In our tests on 44 magnetic insulators of 3d metals, HSE06 missed the measured gap, mostly an edge of absorption, by 0.7 eV on average, and was usually too wide."}, "notes": ["Whether the gap is direct is judged in the zone of the magnetic cell, which is twice as large as the crystal's primitive cell and folds its bands.", "Excitations within a partly filled d shell can absorb light far below this gap.", "The remaining notes are on the crystal's structure and ground state.", "r²SCAN+U can choose the wrong magnetic order, or give one to a crystal that really has none."], "structure": {"cell": {"a": 4.976, "b": 6.197, "c": 7.831, "alpha": 75.05, "beta": 89.27, "gamma": 89.04}, "sites": [["Li", "2i", 0.161, 0.2564, 0.3977], ["Li", "2i", 0.1792, 0.9623, 0.7405], ["Li", "2i", 0.3226, 0.0967, 0.0759], ["Co", "2i", 0.3526, 0.4477, 0.7369], ["B", "2i", 0.166, 0.6753, 0.093], ["B", "2i", 0.3422, 0.831, 0.4278], ["O", "2i", 0.1147, 0.3203, 0.9101], ["O", "2i", 0.1991, 0.9897, 0.3152], ["O", "2i", 0.2346, 0.7242, 0.5938], ["O", "2i", 0.2852, 0.5125, 0.2279], ["O", "2i", 0.3072, 0.8271, 0.9737], ["O", "2i", 0.3908, 0.2242, 0.6058]], "relaxed_in": "r²SCAN+U (U = 2.3 eV on Co)", "starting_structure": "a calculated one from the Alexandria database"}, "values": {"band_gap_eV": 3.08, "gap_type": "direct", "least_direct_gap_eV": 3.08, "sizes_of_the_largest_moments_within_atomic_spheres_μB": {"Co": 2.93, "O": 0.14}}, "ground_state": {"method": "r²SCAN+U", "program": "dft", "energy_above_hull_meV_per_atom": 75, "band_gap_eV": 1.71, "magnetic_order": "antiferromagnetic"}, "run_times": {"this_property": ["HSE06 single point with band energies (48 atoms, 3×3×3 k-mesh, bands at 8 k-points, spin-polarised): 69 s on 32 vCPUs (AMD EPYC)."]}}